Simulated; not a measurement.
{"formula": "BaRh2In2", "space_group": "C2/m", "property": "optical response and colour of a metal", "method": {"name": "r²SCAN", "program": "dft", "known_error": "In our tests on 21 metals, its reflectance near 633 nm missed the measured one by 4 percentage points in the median, but by 19 to 28 in copper, TiN and AuAl₂, and in an earlier test by 38 in VN."}, "notes": ["The spectrum is that of independent particles, without local fields or spin–orbit coupling. The free electrons' damping isn't calculated, but taken as 0.1 eV. The transitions between bands are smeared by 0.1 eV, and their lifetimes, which would smooth peaks and dips, are left out.", "A reflectance is a flat surface's at normal incidence, and the colour is that of its mirror reflection in daylight. They and ε are means over polarisations. The film is free-standing and has that mean ε, and the sunlight is AM1.5G. The sphere is far smaller than the wavelength, and a value for a range is a mean over photon energy.", "The lowest plasmon is taken as the first energy at which ε₁ rises through zero with an ε₂ under 2, or under 5 if that zero is sharp. The strongest peak of energy loss can lie far higher. Over 8 eV ε₁ often grazes zero, so the plasmon can be many eV wide, and another zero could have counted. Its energy hasn't been tested against measurement."], "caution": "The crystal's structure or ground state is in some doubt; see the notes after the results.", "structure": {"cell": {"a": 11.286, "b": 4.448, "c": 5.026, "beta": 104.89}, "sites": [["Ba", "2a", 0, 0, 0], ["Rh", "4i", 0.2569, 0, 0.8607], ["In", "4i", 0.3488, 0, 0.4192]], "relaxed_in": "r²SCAN", "starting_structure": "a calculated one, made by putting other elements into a structure from the Materials Project or the Crystallography Open Database and relaxing it with the learned potential PET-OMat"}, "values": {"unscreened_plasma_energy_of_free_electrons_eV": 2.77, "least_unscreened_plasma_energy_over_polarisations_eV": 2.36, "polarisation_of_plasmon_and_onset": "in the direction in which the crystal conducts best", "lowest_plasmon_eV": 10.15, "interband_onset_eV": null, "reflectance_percent": {"450 nm": 56, "550 nm": 56, "633 nm": 57, "650 nm": 57}, "permittivity_at_633_nm": {"ε1": -5.4, "ε2": 19}, "interband_ε2": {"0.5 eV": 64, "0.75 eV": 52, "1 eV": 41, "1.25 eV": 31, "1.5 eV": 24, "2 eV": 18, "3 eV": 8.7, "5 eV": 5.0}, "plasmonic_quality_−ε1/ε2_at_633_nm": 0.28, "colour_CIELAB": {"L*": 80, "a*": 1, "b*": 0, "C*": 1}, "sunlight_absorbed_by_an_opaque_piece_percent": 40, "daylight_through_a_10_nm_film_percent": 27, "width_of_hyperbolic_range_eV": 0.0, "absorption_of_a_small_sphere_in_water_um2_per_um3": {"400 to 700 nm": 19, "700 to 1350 nm": 5.6}, "mean_interband_ε2_from_800_to_2500_nm": 41}, "ground_state": {"method": "r²SCAN", "program": "dft", "energy_above_hull_meV_per_atom": 32, "magnetic_order": "none"}, "notes_on_the_results": {"notes": ["The free electrons' plasma energy is 2.77 eV (3.2 perpendicular to the ab plane, 2.7 along b and 2.4 along a). The plasmon is given for light polarised in the direction in which the crystal conducts best. That polarisation's ε₁ first rises through zero at 0.37 eV, but with an ε₂ of 101 that is too damped to count as a plasmon. The lowest zero that is sharp, or has little loss, is the plasmon at 10.15 eV.", "For light polarised in the direction in which the crystal conducts best, the ε₂ of the transitions between bands is already over 1 at 0.3 eV, the lowest energy that is looked at, so no onset is given. A clear window, in which it stays under 1 just above the plasmon, is looked for only where the plasmon lies under 5 eV.", "At 633 nm, by axis, ε is −14 + 26i at 4° from c, −1.6 + 18i along b and −0.51 + 14i nearly perpendicular to the bc plane. Depending on the polarisation, the reflectance runs from 48 to 69%, a contrast of 21 points.", "The absorption of a small sphere of it in water has no strong, clear peak between 0.5 and 5 eV, but rises to 71 μm² per μm³ by 5 eV. The sphere's plasmon needs ε₁ near −3.5 and a small ε₂.", "From 4.77 eV to 6.17 eV, ε₁ is negative for one polarisation and positive for another, and that is the widest of several such stretches. But to count as hyperbolic it has to be larger in size than ε₂ in both, and no such range is 0.05 eV wide. Within that stretch it comes nearest at 5.48 eV, where ε is −1.8 + 4.9i nearly perpendicular to the bc plane and 1.5 + 4.6i along b.", "The remaining notes are on the crystal's structure and ground state.", "Another structure of this formula, one from Alexandria in space group Fddd, lies 22 meV per atom below the crystal."]}, "run_times": {"this_property": ["r²SCAN single point with independent-particle optics (5 atoms, 540 k-points, 86 bands, k·p interpolation between the k-points): 89 s on 4 vCPUs (AMD EPYC)."]}}